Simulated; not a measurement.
{"formula": "Sr2LaNbN4", "space_group": "Pmn2_1", "property": "effective masses", "method": {"name": "r²SCAN without spin–orbit coupling or phonons, as the bare bands' conductivity masses, averaged over each edge's carriers at 300 K", "program": "The DFT code and BoltzTraP2 26.3.1", "known_error": "In our tests against HSE06 with spin–orbit coupling, r²SCAN's mean masses were 8% off for the electrons of 12 semiconductors and 13% off for the holes of nine, which were mostly too light."}, "notes": ["A carrier's mass is the harmonic mean over directions.", "The distance to the next band is the least at one k-point, among the states within 0.1 eV of the edge.", "Coordinates of k are in the reciprocal axes of the conventional cell.", "The remaining notes are on the crystal's structure and ground state.", "The gap in r²SCAN is typically 20 to 30% too narrow, by our tests."], "values": {"electron_mass_mₑ": 0.91, "electron_masses_by_direction_mₑ": {"along c": 0.6, "along b": 1.0, "along a": 1.6}, "electron_density_of_states_mass_mₑ": 1.0, "effective_density_of_conduction_states_at_300_K_per_cm3": 2.5e+19, "conduction_bottom_at": "zone-boundary point k = (0, 0.5, 0)", "distance_to_the_next_conduction_band_eV": 0.25, "hole_mass_mₑ": 2.4, "hole_masses_by_direction_mₑ": {"along a": 1.3, "along c": 2.2, "along b": 32}, "hole_density_of_states_mass_mₑ": 3.5, "effective_density_of_valence_states_at_300_K_per_cm3": 1.6e+20, "valence_top_at": "Γ", "distance_to_the_next_valence_band_eV": 0.13}, "structure": {"cell": {"a": 7.767, "b": 7.113, "c": 5.64}, "sites": [["Sr", "4b", 0.2448, 0.1664, 0], ["La", "2a", 0, 0.3614, 0.494], ["Nb", "2a", 0, 0.6736, 0.9693], ["N", "2a", 0, 0.4047, 0.0546], ["N", "2a", 0, 0.6668, 0.6284], ["N", "4b", 0.2191, 0.8053, 0.0438]], "relaxed_in": "r²SCAN", "starting_structure": "a calculated one from the Alexandria database"}, "ground_state": {"method": "r²SCAN", "program": "dft", "energy_above_hull_meV_per_atom": 21, "magnetic_order": "none"}, "run_times": {"this_property": ["r²SCAN single point with band energies (16 atoms, 36 k-points, bands at 39 k-points): 27 s on 4 vCPUs (AMD EPYC).", "r²SCAN single point with band energies, 4 runs (16 atoms, 36 k-points): from 23 s (bands at 249 k-points) to 31 s (bands at 320 k-points) on 16 vCPUs (AMD EPYC), summing to 1.9 min.", "BoltzTraP2, band interpolation and Boltzmann transport (16 atoms, 8 bands, 432 irreducible k-points): 4 s on 4 vCPUs (AMD EPYC).", "Together these used 32 vCPU-minutes."]}}